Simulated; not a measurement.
{"formula": "PbS2", "space_group": "I4/mcm", "property": "electronic permittivity and Born charges", "method": {"name": "HSE06 perturbation theory, with the ions held, on the structure from r²SCAN", "program": "dft", "known_error": "In our tests of HSE06 on 19 crystals without moments, the electronic permittivity was typically 2% from the measured one, and at worst 35% too low."}, "notes": ["The indices and the reflectance, at normal incidence, hold well below the gap and above the vibrations, and the polarisability is by Clausius and Mossotti's relation. A single permittivity is a mean over directions, and the single index and the reflectance follow from the mean electronic permittivity. The principal indices are listed lowest first, and the birefringence is their spread.", "Tensors have x along a and y in the plane of a and b, and a Born tensor is that of the atom at its site's listed position, with a row for each direction of the field.", "The structure's stability wasn't tested in HSE06.", "The remaining notes are on the crystal's structure and ground state.", "Without spin–orbit coupling, the gap in r²SCAN of a compound of Pb, Bi or Po can be far wider than the real one, as it is in PbTe and Bi₂Te₃.", "With spin–orbit coupling a gap in r²SCAN is usually too narrow, so it needn't be nearer the real one than the gap without."], "caution": "Some of these results are doubtful; see the notes after them.", "values": {"electronic_permittivity": 10.7, "refractive_index": 3.27, "principal_refractive_indices": [3.163, 3.315, 3.315], "birefringence": 0.152, "reflectance_below_the_gap": 0.282, "electronic_polarisability_Å3_per_formula_unit": 13.0, "electronic_permittivity_tensor": [[11.0, 0, 0], [0, 11.0, 0], [0, 0, 10.0]], "born_charges_e": [{"site": "Pb", "mean": 4.38, "tensor": [[4.25, 0, 0], [0, 4.25, 0], [0, 0, 4.65]]}, {"site": "S", "mean": -2.19, "tensor": [[-2.12, 1.02, 0], [1.02, -2.12, 0], [0, 0, -2.33]]}]}, "structure": {"cell": {"a": 6.153, "c": 7.552}, "sites": [["Pb", "4a", 0, 0, 0.25], ["S", "8h", 0.1194, 0.6194, 0]], "relaxed_in": "r²SCAN", "starting_structure": "a calculated one from the Materials Project"}, "ground_state": {"method": "r²SCAN", "program": "dft", "energy_above_hull_meV_per_atom": 45, "magnetic_order": "none"}, "notes_on_the_results": {"notes": ["Where the gap without exact exchange is narrow or closed, as it is here, HSE06's electronic permittivity can be far off. In our test on PbS, as HSE06 relaxed it, it was 24% too low.", "Spin–orbit coupling closes the gap in r²SCAN, so these values, which leave it out, may be far off."]}, "run_times": {"this_property": ["HSE06 single point (6 atoms, 75 k-points): 8 s on 16 vCPUs (AMD EPYC).", "HSE06 DFPT permittivity and Born charges with their ground state (6 atoms, 75 k-points, 1,024-point k-mesh for the field's response in a reduced basis, 2,000-point k-mesh for the sum of the electric susceptibility, 2×2×2 k-mesh for the exact exchange in that response): 14 min on 32 vCPUs (AMD EPYC).", "Together these used 7.3 vCPU-hours."]}}